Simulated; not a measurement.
{"formula": "Ta3Mo(PO4)6", "space_group": "R3", "property": "relaxed structure and formation energy", "method": {"name": "r²SCAN+U (U = 2.7 eV on Mo)", "program": "dft", "known_error": "On oxides and halides with a U in our tests, it missed measured formation enthalpies by 0.03 eV per atom and volumes by 1% on average. Its competing phases and elements may have used any of our builds. Put on one zero, their energies agreed within 0.13 meV per atom in nine of ten, but about one magnetic run in fifty ended in another state."}, "notes": ["The values with spin–orbit coupling rest on a further run, with no atom moved and the spins started along c. All the others leave it out.", "The hull is built from a list of measured and predicted phases of these elements, in the same method. Most of those were relaxed by a learned potential and then loosely by DFT, which in a few left the potential's cell as it was.", "The energies of the metals with a U, and of O₂, F₂ and Cl₂, each have a shift that is fitted to measured formation enthalpies.", "A label such as Ta1 counts that element's sites, in the structure's order.", "The formation energy is relative to bcc Ta, Mo's fitted energy, black P (measured enthalpies usually start from red P or else from white P, which lies higher) and O₂'s fitted energy.", "Our list of phases has no other structure of this formula, so none was compared.", "The gap in r²SCAN+U may be too narrow, but a U on Mo or W can also open a gap in a crystal that is really a metal.", "r²SCAN+U can choose the wrong magnetic order, or give one to a crystal that really has none."], "caution": "Some of these results are doubtful; see the notes after them.", "values": {"formation_energy_eV_per_atom": -2.732, "energy_above_hull_meV_per_atom": 0, "band_gap_eV": 2.49, "gap_is_direct": true, "least_direct_gap_eV": 2.49, "density_g_per_cm3": 4.13, "volume_Å3_per_atom": 14.29, "magnetic_order": "ferromagnetic", "kind_of_order_is_decided_in_this_method": false, "net_moment_μB_per_formula_unit": 3.0, "formation_energy_with_spin_orbit_eV_per_atom": -2.731, "band_gap_with_spin_orbit_eV": 2.37, "dimensions_of_bonding": 3, "is_polar": true, "nearest_neighbours_Å": {"P–O": 1.49, "Ta–O": 1.94, "Mo–O": 2.1}, "neighbours": {"Ta1, Ta2 and Ta3": "6 O at 1.94 to 1.99 Å [TaO₆ octahedron]", "Mo": "6 O at 2.10 Å [MoO₆ octahedron]", "P1 and P2": "4 O at 1.49 to 1.55 Å", "O1, O3, O4, O5, O7 and O8": "1 P at 1.54 to 1.55 Å and 1 Ta at 1.94 to 1.99 Å (P–O–Ta 151 to 161°)", "O2 and O6": "1 P at 1.49 Å and 1 Mo at 2.10 Å (P–O–Mo 144 to 146°)"}, "lowest_mixture_of_other_formulas": [{"formula": "TaO(PO4)", "space_group": "Pnma", "share_of_atoms": 0.618, "formation_energy_eV_per_atom": -2.917, "structure_is_from": "the Materials Project"}, {"formula": "MoP3O9", "space_group": "Cc", "share_of_atoms": 0.382, "formation_energy_eV_per_atom": -2.367, "structure_is_from": "the Materials Project"}], "energy_above_that_mixture_meV_per_atom": -26}, "structure": {"cell": {"a": 8.672, "c": 22.375}, "sites": [["Ta", "3a", 0, 0, 0], ["Ta", "3a", 0, 0, 0.215], ["Ta", "3a", 0, 0, 0.4984], ["Mo", "3a", 0, 0, 0.7141], ["P", "9b", -0.0019, 0.2821, 0.6079], ["P", "9b", 0.0044, 0.7206, 0.1066], ["O", "9b", 0.0513, 0.8473, 0.0526], ["O", "9b", 0.0593, 0.8379, 0.7677], ["O", "9b", 0.0214, 0.195, 0.5511], ["O", "9b", -0.0043, 0.1867, 0.2621], ["O", "9b", 0.1491, 0.6601, 0.8298], ["O", "9b", 0.1727, 0.4445, 0.3273], ["O", "9b", 0.1604, 0.684, 0.1145], ["O", "9b", 0.1764, 0.4571, 0.6186]], "relaxed_in": "r²SCAN+U (U = 2.7 eV on Mo)", "before_relaxation": {"source": "a guess, made by putting other elements into a known structure and scaling its cell", "space_group": "R3", "cell": {"a": 8.649, "c": 21.87}, "sites": [["Ta", "3a", 0, 0, 0], ["Ta", "3a", 0, 0, 0.2168], ["Ta", "3a", 0, 0, 0.5003], ["Mo", "3a", 0, 0, 0.7167], ["P", "9b", 0.001, 0.2888, 0.606], ["P", "9b", 0.0068, 0.7232, 0.1088], ["O", "9b", 0.0268, 0.8284, 0.0502], ["O", "9b", 0.028, 0.8319, 0.7668], ["O", "9b", 0.0287, 0.1988, 0.5501], ["O", "9b", 0.0303, 0.1952, 0.2687], ["O", "9b", 0.1641, 0.6981, 0.8329], ["O", "9b", 0.1649, 0.4722, 0.3313], ["O", "9b", 0.1663, 0.6936, 0.1148], ["O", "9b", 0.1674, 0.4717, 0.6153]]}}, "notes_on_the_results": {"notes": ["DFT reaches this structure both by itself and after a learned potential has taken the relaxation's first steps. No distortion of lower symmetry was looked for, except any that an order of spins or orbitals brings, so the crystal may be unstable against one.", "Through its 6 O, each Ta shares corners with 6 P. Through its 6 O, Mo shares corners with 6 P. Through its 4 O, each P shares corners with 3 Ta and 1 Mo.", "The magnetic order is undecided, since the lowest states are too close to rank with confidence. The spins lie 8.7 Å or more apart and hardly couple, so they would be paramagnetic at all but the lowest temperatures.", "Occupations of the d shells' natural orbitals, out of 1 for each spin, with U = 2.7 eV on Mo: Mo, majority 0.98 × 3, 0.25 × 2 and minority 0.22 × 2, 0.08 × 3.", "The band gap is direct, at the zone-boundary point k = (0, 0, 1.5). Both edges of the gap belong to the majority spin. Here k is in the reciprocal axes of the conventional cell."]}, "run_times": {"relaxation_and_ground_state": ["The learned potential PET-MAD, first guess at the structure, which DFT may not use (34 atoms): 12 s on 4 vCPUs (Intel Xeon).", "r²SCAN+U single point, 12 runs (spin-polarised): from 7 s (34 atoms, 25 k-points, light settings) to 52 s (68 atoms, 49 k-points) on 16 vCPUs (AMD EPYC), summing to 5.2 min.", "r²SCAN+U relaxation, 2 runs (34 atoms, spin-polarised): 29 s (25 k-points, 7 steps) and 34 s (3×3×3 k-mesh, 8 steps) on 16 vCPUs (AMD EPYC).", "r²SCAN+U search for the lowest filling of the orbitals (34 atoms, 9 k-points, spin-polarised, light settings): 2.8 min on 4 vCPUs (AMD EPYC).", "r²SCAN+U single point (34 atoms, 25 k-points, light settings): 37 s on 4 vCPUs (AMD EPYC).", "r²SCAN+U single point with band energies, 4 runs (34 atoms, spin-polarised): from 20 s (16 k-points, bands at 12 k-points) to 61 s (98 k-points, bands at 35 k-points) on 16 vCPUs (AMD EPYC), summing to 2.9 min.", "r²SCAN+U+SOC single point with band energies, 2 runs (34 atoms, 16 k-points): 38 s (with a search for the band edges over many further k-points) and 39 s (bands at 12 k-points) on 16 vCPUs (AMD EPYC).", "Together these used 3.0 vCPU-hours."]}}